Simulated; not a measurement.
{"formula": "CaHfPd6", "space_group": "P4/mmm", "property": "relaxed structure and formation energy", "method": {"name": "r²SCAN", "program": "dft", "known_error": "On alloys and other crystals with few anions or none in our tests, it missed measured formation enthalpies by 0.05 eV per atom and volumes by 1.5% on average. Its competing phases and elements may have used any of our builds. Put on one zero, their energies agreed within 0.13 meV per atom in nine of ten, but about one magnetic run in fifty ended in another state."}, "notes": ["A learned potential took the relaxation's first steps, and DFT finished it. No distortion of lower symmetry was looked for, except any that an order of spins or orbitals brings, so the crystal may be unstable against one.", "The values with spin–orbit coupling rest on a further run, with no atom moved. All the others leave it out.", "The hull is built from a list of measured and predicted phases of these elements, in the same method. Most of those were relaxed by a learned potential and then loosely by DFT, which in a few left the potential's cell as it was.", "In our tests the cohesive energies of 22 transition metals missed by 0.4 eV per atom on average, and a compound carries its elements' errors in proportion.", "The states at the Fermi level are averaged over about 0.1 eV.", "A label such as Pd1 counts that element's sites, in the structure's order.", "The formation energy is relative to fcc Ca, hcp Hf and fcc Pd (ferromagnetic in r²SCAN, unlike the real metal; the moments lower that metal by about 10 meV per Pd atom).", "Our list of phases has no other structure of this formula, so none was compared."], "values": {"formation_energy_eV_per_atom": -0.728, "energy_above_hull_meV_per_atom": 7, "cohesive_energy_eV_per_atom": 4.86, "band_gap_eV": 0.0, "states_at_fermi_level_per_eV_per_atom": 0.41, "unenhanced_sommerfeld_coefficient_mJ_per_K2_per_mol_of_atoms": 0.96, "density_g_per_cm3": 10.81, "volume_Å3_per_atom": 16.45, "magnetic_order": "none", "formation_energy_with_spin_orbit_eV_per_atom": -0.724, "band_gap_with_spin_orbit_eV": 0.0, "states_at_fermi_level_with_spin_orbit_per_eV_per_atom": 0.42, "dimensions_of_bonding": 3, "is_polar": false, "nearest_neighbours_Å": {"Hf–Pd": 2.78, "Pd–Pd": 2.78, "Ca–Pd": 2.85}, "neighbours": {"Ca": "12 Pd (4 at 2.85 and 8 at 2.94 Å) [cuboctahedron]", "Hf": "12 Pd (8 at 2.78 and 4 at 2.85 Å) [cuboctahedron]", "Pd1": "4 Ca at 2.85 Å and 8 Pd at 2.94 Å [cuboctahedron]", "Pd2": "8 Pd at 2.78 Å and 4 Hf at 2.85 Å [cuboctahedron]", "Pd3": "2 Hf at 2.78 Å, 8 Pd (2 at 2.78, 4 at 2.85 and 2 at 2.94 Å) and 2 Ca at 2.94 Å [cuboctahedron]"}, "lowest_mixture_of_other_formulas": [{"formula": "CaHf3Pd12", "space_group": "P4/mmm", "share_of_atoms": 0.667, "formation_energy_eV_per_atom": -0.818, "structure_is_by_analogy": true}, {"formula": "CaPd3", "space_group": "R-3m", "share_of_atoms": 0.333, "formation_energy_eV_per_atom": -0.571, "structure_is_by_analogy": true}], "energy_above_that_mixture_meV_per_atom": 7}, "structure": {"cell": {"a": 4.037, "c": 8.076}, "sites": [["Ca", "1a", 0, 0, 0], ["Hf", "1b", 0, 0, 0.5], ["Pd", "1c", 0.5, 0.5, 0], ["Pd", "1d", 0.5, 0.5, 0.5], ["Pd", "4i", 0, 0.5, 0.264]], "relaxed_in": "r²SCAN", "before_relaxation": {"source": "a calculated one, made by putting other elements into a structure from the Materials Project or the Crystallography Open Database and relaxing it with the learned potential PET-OMat", "space_group": "P4/mmm", "cell": {"a": 4.078, "c": 8.118}, "sites": [["Ca", "1a", 0, 0, 0], ["Hf", "1b", 0, 0, 0.5], ["Pd", "1c", 0.5, 0.5, 0], ["Pd", "1d", 0.5, 0.5, 0.5], ["Pd", "4i", 0, 0.5, 0.2642]]}}, "notes_on_the_results": {"notes": ["The relaxed crystal is itself among the listed phases, one from Alexandria.", "No lower state came from starting with parallel spins."]}, "run_times": {"relaxation_and_ground_state": ["The learned potential PET-MAD, first guess at the structure, which DFT may not use (8 atoms): 10 s on 4 vCPUs (AMD EPYC).", "r²SCAN single point, 5 runs (8 atoms): from 7 s (216 k-points, light settings) to 14 s (648 k-points) on 4 vCPUs (AMD EPYC), summing to 55 s.", "r²SCAN relaxation (8 atoms, 294 k-points, 4 steps): 16 s on 4 vCPUs (AMD EPYC).", "r²SCAN single point with band energies (8 atoms, 384 k-points, bands at 160 k-points): 20 s on 4 vCPUs (AMD EPYC).", "r²SCAN single point with density of states (8 atoms, 144 k-points, 1,152-point k-mesh for the density of states): 16 s on 4 vCPUs (AMD EPYC).", "r²SCAN+SOC single point with density of states (8 atoms, 144 k-points, 1,152-point k-mesh for the density of states): 13 s on 16 vCPUs (AMD EPYC).", "Together these used 11 vCPU-minutes."]}}